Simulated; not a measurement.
{"formula": "PbPtTiO6", "space_group": "P-31c", "property": "refractive index and optical absorption", "method": {"name": "r²SCAN by independent particles, moved to HSE06's gap, without excitons, local fields, phonons or spin–orbit coupling", "program": "dft", "known_error": "In our tests on 54 crystals with direct gaps over 1.2 eV, it missed the refractive index measured below the gap by 3% on average, while Abbe numbers were about a quarter too high, and absorption near the edge was often only half the measured."}, "notes": ["The onsets share the error of HSE06's gap. We have no test on such crystals, and in our tests on nine compounds of Pd, Pt or Ir without moments, none an oxide, fluoride or chloride, HSE06 missed the measured gap by 0.3 eV on average, either way.", "Coordinates of k are in the reciprocal axes of the conventional cell."], "caution": "Some of these results are doubtful; see the notes after them.", "structure": {"cell": {"a": 5.106, "c": 9.405}, "sites": [["Pb", "2b", 0, 0, 0], ["Pt", "2c", "1/3", "2/3", 0.25], ["Ti", "2d", "2/3", "1/3", 0.25], ["O", "12i", 0.0072, 0.3581, 0.6339]], "relaxed_in": "r²SCAN", "starting_structure": "a calculated one from the Alexandria database"}, "values": {"refractive_index_at_long_wavelengths": 2.74, "electronic_permittivity": 7.52, "refractive_index_at_589_nm": 3.36, "refractive_index_at_589_nm_by_polarisation": {"across c": 3.39, "along c": 3.32}, "birefringence_at_long_wavelengths": 0.115, "birefringence_at_589_nm": 0.067, "abbe_number": null, "onset_of_direct_absorption_at_1_per_μm_eV": 1.85, "onset_above_band_gap_eV": 0.17, "onset_of_direct_absorption_at_10_per_μm_eV": 2.26, "direct_absorption_at_589_nm_per_μm": 3.6, "efficiency_of_an_ideal_solar_cell_0.5_μm_thick_by_direct_absorption_percent": 23.3}, "ground_state": {"method": "r²SCAN", "program": "dft", "energy_above_hull_meV_per_atom": 66, "magnetic_order": "none"}, "notes_on_the_results": {"notes": ["Every transition is moved up by 1.05 eV, which makes the least direct gap 1.77 eV, as in HSE06. The band gap in HSE06 is 1.69 eV, and without phonons nothing is absorbed between the two.", "The transition across r²SCAN's least direct gap, at a point near k = (0.67, −0.33, 0.31), is weak: its Kane energy 2|p|²/m is 0.04 eV, as a mean over polarisations (0.06 across c and 0.00 along c). That is summed over the 2 transitions within about 0.03 eV of the lowest. The first transition at that point whose mean Kane energy is 1 eV or more lies 2.61 eV higher.", "The polarisations' onsets lie close together: their spread, from where one reaches 1 per μm to where all do, is 0.07 eV.", "Up to 9 eV, the mean ε₂, smoothed by 0.1 eV, has peaks of 7.6 at 2.9 eV, 5.2 at 4.4 eV and 8.8 at 5.8 eV.", "Light of 589 nm lies above the direct gap, so the index there is the real part of a complex one, which we haven't tested and which can change fast with the wavelength. The mean index rises by 0.2419 from 656 to 486 nm, for an Abbe number of 9.8, which doesn't count, since the crystal absorbs at or near those wavelengths.", "Sunlight (AM1.5G) offers 22.8 mA/cm² above the band gap of 1.69 eV, of which a film 500 nm thick on a mirror, with no reflection at its front, absorbs 18.3 by direct transitions. With only the radiative loss of a perfect absorber with that gap, a film's efficiency would be 23.3%. That is as uncertain as the absorption near the edge.", "The shift exceeds the gap that it corrects, so the strength of the absorption near the edge is uncertain. If p, d or f levels of Pb and Pt form a band edge, spin–orbit coupling mixes them, which can brighten a weak or forbidden transition, though not one that parity forbids.", "Spin–orbit coupling, which is left out, narrows the least direct gap by 0.09 eV, and may move the onsets by as much.", "The remaining notes are on the crystal's structure and ground state.", "In our tests on compounds of Rh, Ir, Pd, Pt or Au with oxygen or a halogen, so narrow a gap in r²SCAN was typically 45 to 65% narrower than HSE06's, which may itself be too wide."]}, "run_times": {"this_property": ["HSE06 single point with band energies (18 atoms, 75 k-points, bands at 5 k-points): 75 s on 16 vCPUs (Intel Xeon).", "r²SCAN single point with independent-particle optics (18 atoms, 196 k-points, 149 bands, k·p interpolation between the k-points): 1.8 min on 4 vCPUs (Intel Xeon).", "r²SCAN single point with independent-particle optics (18 atoms, 196 k-points, 1 k-point for the optics, 43 empty bands): 32 s on 4 vCPUs (Intel Xeon).", "Together these used 29 vCPU-minutes."]}}